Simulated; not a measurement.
{"formula": "PrSn3", "space_group": "Pm-3m", "property": "phonon-limited electrical resistivity", "method": {"name": "Harmonic phonons and their coupling to the electrons by linear response in r²SCAN, without spin–orbit coupling, and then the Boltzmann equation, whose result our own script scales to the converged plasma energy", "program": "our DFT code", "known_error": "In our tests it gave 0.35 to 1.6 times the measured resistivities of 37 compounds, and typically 0.85 times, but no crystal in those tests has 4f moments."}, "notes": ["The mesh of phonons stands for a supercell 14 Å wide. The electrons' smearing of 0.4 eV, with which the phonons were calculated, can hide a weak charge-density wave. For the sums over the Fermi surface, the phonons and their coupling were interpolated onto a much denser mesh.", "The wire is a square one along an edge of the cubic cell, whose walls scatter every electron diffusely. Wires in other directions may differ: in our two tests on cubic metals, they gave up to 7% more in NiAl, and about twice as much in ReO₃.", "The 4f moments of Pr, which would scatter the carriers too, are left out.", "In our tests on 20 superconductors, λ in r²SCAN was typically 1.5 times the value inferred from experiment.", "The remaining notes are on the crystal's structure and ground state.", "Pr is calculated as trivalent, with its 4f electrons held in the core, so their moment and levels are left out. Its PAW file is pslibrary's, regenerated with an added f projector that was set by agreement with VASP.", "r²SCAN puts grey tin, the reference for Sn, about 0.1 eV per atom too far below white tin, the metal (against the real difference in Mehl et al., arXiv:2010.07168). So a metal's formation energy can be about 0.1 eV too high for each Sn atom, as our fit to measured intermetallics also finds, with a wide scatter. That changes its energy above the hull only where elemental Sn is a competing phase.", "The ground state's values with spin–orbit coupling are our DFT code's without it, plus the changes that VASP finds in r²SCAN, since our DFT code can't add it with our PAW files that hold 4f electrons in the core."], "caution": "Some of these results are doubtful; see the notes after them.", "values": {"resistivity_300K_microohm_cm": 30, "resistivity_rise_300K_percent_per_K": 0.34, "resistivity_77K_microohm_cm": 6.9, "resistivity_of_8nm_wire_along_best_of_three_axes_300K_microohm_cm": 43, "current_weighted_mean_free_path_300K_nm": 3.5, "drude_lifetime_300K_fs": 3.0, "electronic_thermal_conductivity_by_wiedemann_franz_300K_W_per_m_K": 24, "plasma_energy_eV": 7.3, "root_mean_square_fermi_speed_1e6_m_per_s": 1.0, "states_of_both_spins_at_fermi_level_per_eV_per_atom": 0.56, "electron_phonon_coupling_lambda": 1.29, "transport_electron_phonon_coupling": 1.36, "phonon_energy_below_which_half_of_the_transport_coupling_lies_meV": 6.2, "phonon_energy_below_which_half_of_the_resistivity_at_77K_lies_meV": 6.1}, "structure": {"cell": {"a": 4.78}, "sites": [["Pr", "1a", 0, 0, 0], ["Sn", "3c", 0, 0.5, 0.5]], "relaxed_in": "r²SCAN", "starting_structure": "a measured one from the Crystallography Open Database"}, "ground_state": {"method": "r²SCAN", "program": "our DFT code", "energy_above_hull_meV_per_atom": 42, "magnetic_order_without_4f_moments": "none"}, "notes_on_the_results": {"notes": ["In μΩ cm, the resistivity is 1207 times the transport coupling, λ_tr, over the square of the plasma energy in eV, times 0.99 for how fully 300 K excites the phonons, and times 0.99 for the rest: the current favours the states that scatter least, and the bands change within kT of the Fermi level. The rise with temperature and the value at 77 K are by Ziman's formula, which at 77 K lay 10 to 80% above the full Boltzmann equation in our tests.", "The mean free path isn't scaled to the converged plasma energy, and its convergence with the mesh for the Fermi surface wasn't checked. With an eighth of the points on the mesh for the Fermi surface, the resistivity comes out within 1%, and the wire's differs by 1%. The full mesh's density of states is within 3% of the converged one. The phonons' own mesh wasn't refined. The phonons were calculated directly at none of the wavevectors that would double the primitive cell, so an instability there could be missed."]}, "run_times": {"this_property": ["Our DFT code, r²SCAN single point (4 atoms, 5×5×5 k-mesh): 4 s on 4 vCPUs (Intel Xeon).", "Our DFT code, r²SCAN relaxation, 2 runs (4 atoms): 5 s (500 k-points, 4 steps) and 19 s (2,048 k-points, 3 steps) on 4 vCPUs.", "Our DFT code, r²SCAN DFPT electron–phonon coupling with its ground state, Boltzmann resistivity and Eliashberg equations (4 atoms, 9×9×9 k-mesh, 3×3×3 q-mesh, 20×20×20 fine k- and q-mesh): 6.6 min on 16 vCPUs (Intel Xeon).", "Together these used 1.8 vCPU-hours."]}}